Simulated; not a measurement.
{"formula": "C12H22N4O2", "space_group": "Fdd2", "property": "band gap", "method": {"name": "HSE06, without phonons or spin–orbit coupling, but for the values that name the coupling", "program": "dft", "known_error": "In our tests on crystals of molecules or rare-gas atoms, HSE06's gap was 2 to 4.6 eV narrower than our G₀W₀'s and 3.8 narrower than one measured band gap, though 0.3 above one edge of absorption."}, "notes": ["HSE06's band edges were sought on its k-mesh, at points where the ground state's bands lie at or near their edges, and where its own levels pointed to a narrower gap. So a place that symmetry doesn't fix is usually taken from those bands, and is only rough.", "Coordinates of k are in the reciprocal axes of the conventional cell."], "values": {"band_gap_eV": 4.01, "gap_type": "indirect, but nearly direct", "valence_top_at": "near k = (0.06, 0.33, 0.5)", "conduction_bottom_at": "zone-boundary point k = (1, 0, 0)", "least_direct_gap_eV": 4.04, "least_direct_gap_at": "near k = (0.06, 0.33, 0.5)", "band_gap_with_spin_orbit_eV": 4.01}, "structure": {"cell": {"a": 15.702, "b": 28.167, "c": 6.034}, "sites": [["C", "16b", 0.0236, 0.1841, 0], ["C", "16b", 0.0445, 0.4945, 0.0544], ["C", "16b", 0.0461, 0.4943, 0.8114], ["C", "16b", 0.0325, 0.1006, 0.0409], ["C", "16b", 0.0569, 0.1341, 0.6847], ["C", "16b", 0.0589, 0.2296, 0.9023], ["H", "16b", -0.0107, 0.1308, 0.6352], ["H", "16b", 0.0361, 0.4047, 0.509], ["H", "16b", 0.0454, 0.3167, 0.4633], ["H", "16b", 0.0207, 0.2594, 0.9624], ["H", "16b", 0.0305, 0.1853, 0.1805], ["H", "16b", 0.0417, 0.1053, 0.2193], ["H", "16b", 0.0542, 0.2297, 0.7225], ["H", "16b", 0.0664, 0.0686, -0.01], ["H", "16b", 0.0864, 0.1629, 0.5913], ["H", "16b", 0.0872, 0.488, 0.3748], ["H", "16b", 0.0894, 0.1012, 0.6387], ["O", "16b", 0.1015, 0.4875, 0.6689], ["N", "16b", 0.0664, 0.1414, 0.9225], ["N", "16b", 0.102, 0.4876, 0.2086]], "relaxed_in": "r²SCAN+rVV10", "starting_structure": "a measured one from the Crystallography Open Database"}, "ground_state": {"method": "r²SCAN+rVV10", "program": "dft", "energy_above_hull_meV_per_atom": 184, "band_gap_eV": 3.03, "magnetic_order": "none"}, "notes_on_the_results": {"notes": ["Spin–orbit coupling doesn't change the gap in r²SCAN on this structure, and so is taken not to change HSE06's.", "The remaining notes are on the crystal's structure and ground state.", "Its volume ends 7% smaller than in the measured structure from which it began. The calculation leaves out thermal and zero-point expansion."]}, "run_times": {"this_property": ["HSE06 single point with band energies (80 atoms, 12 k-points, bands at 4 k-points): 44 s on 32 vCPUs (Intel Xeon).", "r²SCAN single point, 2 runs (80 atoms): 8 s (20 k-points) and 31 s (80 k-points) on 16 vCPUs.", "r²SCAN single point with band energies, 3 runs (80 atoms, 20 k-points): from 13 s (bands at 10 k-points) to 67 s (bands at 30 k-points) on 16 vCPUs, summing to 2.1 min.", "r²SCAN+SOC single point with band energies (80 atoms, 20 k-points, with a search for the band edges over many further k-points): 98 s on 16 vCPUs (AMD EPYC).", "Together these used 94 vCPU-minutes.", "Of these, the runs added for a study of the band edges with spin–orbit coupling (methods run: r²SCAN, r²SCAN+SOC) used 71 vCPU-minutes.", "A calculation may also rest on runs that weren't added for it."]}}